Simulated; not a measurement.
{"formula": "Pd5PtZn4", "space_group": "P4/mmm", "property": "Bader charges", "method": {"name": "r²SCAN, with Bader's analysis of the density", "program": "our DFT code", "known_error": "In our tests on over 100 crystals, our DFT code's and VASP's mean charges of an element differed by 0.01 e in the median, and by about 0.3 e at most, in perchlorates, where our DFT code's match a calculation with all the electrons."}, "notes": ["Sites are numbered by element in the order of the structure's list, and are given only where an element's atoms differ by 0.05 e or more.", "A Bader charge is not an oxidation state: in a salt it's usually smaller, and in an alloy it also counts how the atoms share the space.", "Our own script averages the atoms' charges, and gives any maximum of the density on a bond between two like atoms of a non-metal or metalloid to those atoms.", "Electrons between the atoms, as in an electride, count as an atom's unless the density has a maximum there.", "The values leave out spin–orbit coupling."], "values": {"mean_charges_e": {"Pd": -0.35, "Pt": -0.2, "Zn": 0.48}, "charges_of_unlike_sites_e": {"Pd1": -0.47, "Pd2": -0.45, "Pd3": -0.18}, "mean_basin_volumes_Å3": {"Pd": 16.0, "Pt": 17.3, "Zn": 11.0}}, "structure": {"cell": {"a": 2.863, "c": 17.246}, "sites": [["Pd", "1a", 0, 0, 0], ["Pd", "2g", 0, 0, 0.1959], ["Pd", "2g", 0, 0, 0.3873], ["Pt", "1d", 0.5, 0.5, 0.5], ["Zn", "2h", 0.5, 0.5, 0.0983], ["Zn", "2h", 0.5, 0.5, 0.2946]], "relaxed_in": "r²SCAN", "starting_structure": "a calculated one from the Alexandria database"}, "ground_state": {"method": "r²SCAN", "program": "our DFT code", "energy_above_hull_meV_per_atom": 42, "magnetic_order": "none"}, "run_times": {"this_property": ["Our DFT code, r²SCAN single point with Bader charges (10 atoms, 576 k-points): 32 s on 4 vCPUs (Intel Xeon)."]}}